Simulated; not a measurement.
{"formula": "InAlCl6", "space_group": "C2", "property": "refractive index and optical absorption", "method": {"name": "r²SCAN+rVV10 by independent particles, moved to HSE06's gap, without excitons, local fields, phonons or spin–orbit coupling", "program": "dft", "known_error": "In our tests on 54 crystals with direct gaps over 1.2 eV, it missed the refractive index measured below the gap by 3% on average, while Abbe numbers were about a quarter too high, and absorption near the edge was often only half the measured."}, "notes": ["Local fields would lower the index and the absorption most for light polarised perpendicular to its layers. In our tests on four layered semiconductors, that index less the one within the layers was 0.2 to 0.6 too high, so a large birefringence may be half the real one, and a small one many times too small or of the wrong sign.", "The onsets rest on HSE06's gap, which is too narrow in such halides, and leave out excitons, which lower a real edge and so take back part of that error. In our tests on five, that gap lay from 1.5 eV under the measured edge of absorption to 0.3 above it.", "The remaining notes are on the crystal's structure and ground state.", "The gap of a halide in r²SCAN+rVV10 is typically 25 to 35% too narrow, by our tests."], "values": {"refractive_index_at_long_wavelengths": 1.81, "electronic_permittivity": 3.27, "refractive_index_at_589_nm": 1.84, "refractive_index_at_589_nm_by_polarisation": {"perpendicular to the ab plane": 1.8, "along a": 1.85, "along b": 1.85}, "birefringence_at_long_wavelengths": 0.043, "birefringence_at_589_nm": 0.048, "abbe_number": 40, "onset_of_direct_absorption_at_1_per_μm_eV": 5.35, "onset_above_band_gap_eV": 0.14, "onset_of_direct_absorption_at_10_per_μm_eV": 5.52, "direct_absorption_at_589_nm_per_μm": 0, "efficiency_of_an_ideal_solar_cell_0.5_μm_thick_by_direct_absorption_percent": 0.0}, "structure": {"cell": {"a": 6.192, "b": 10.72, "c": 6.184, "beta": 109.12}, "sites": [["In", "2a", 0, 0, 0], ["Al", "2a", 0, 0.6672, 0], ["Cl", "4c", 0.2214, 0.8223, 0.237], ["Cl", "4c", 0.2302, 0.6632, 0.7682], ["Cl", "4c", 0.236, 0.5166, 0.2353]], "relaxed_in": "r²SCAN+rVV10", "starting_structure": "a calculated one from the Open Quantum Materials Database"}, "ground_state": {"method": "r²SCAN+rVV10", "program": "dft", "energy_above_hull_meV_per_atom": 9, "magnetic_order": "none"}, "notes_on_the_results": {"notes": ["Every transition is moved up by 0.83 eV, which makes the least direct gap 5.30 eV, as in HSE06. The band gap in HSE06 is 5.21 eV, and without phonons nothing is absorbed between the two.", "The transition across r²SCAN+rVV10's least direct gap, at Γ, is weak: its Kane energy 2|p|²/m is 0.74 eV, as a mean over polarisations. The first transition at that point whose mean Kane energy is 1 eV or more lies 0.10 eV higher.", "Some polarisation reaches 1 per μm at 5.31 eV, and at 5.41 eV all of them do, a spread of 0.10 eV. The first polarisation lies at 42° from c and the last along b, 90° apart.", "Up to 12 eV, the mean ε₂, smoothed by 0.1 eV, has 5 peaks, of which the lowest in energy and the most prominent are 1.5 at 6.2 eV, 2.0 at 7.8 eV, 4.5 at 8.9 eV and 5.7 at 10.0 eV."]}, "run_times": {"this_property": ["HSE06 single point with band energies (8 atoms, 3×3×3 k-mesh, bands at 8 k-points): 17 s on 16 vCPUs (Intel Xeon).", "r²SCAN+rVV10 single point with independent-particle optics (8 atoms, 100 k-points, 66 bands, k·p interpolation between the k-points): 65 s on 4 vCPUs (Intel Xeon).", "r²SCAN+rVV10 single point with independent-particle optics (8 atoms, 100 k-points, 1 k-point for the optics, 19 empty bands): 34 s on 4 vCPUs (Intel Xeon).", "Together these used 11 vCPU-minutes."]}}